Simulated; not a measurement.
{"formula": "Zn2AlO2N", "space_group": "Cmc2_1", "property": "point defect", "of": {"defect": "S on N's site"}, "method": {"name": "HSE06 supercell at one k-point, with the atoms held where r²SCAN left them after a search in PBEsol, and corrected for its size", "program": "VASP 6.6.1, with our DFT code for the band gap and the permittivities, and pydefect 0.10.1 for the correction", "known_error": "Twenty donors' levels were 0.13 eV from measured ones on average, but the eight deeper than 0.1 eV were 0.3 off and the worst 1.2."}, "notes": ["Charges from +1 to −1 were calculated, in a supercell of 72 atoms whose images lie 9.5 Å apart. There, at one mean-value k-point, away from Γ, VASP relaxed ten defect structures with PBEsol, and then, with r²SCAN, the best at each charge that the defect held. A relaxation stops, often at its first step in the second functional, once it is predicted to gain under 4 meV more in the first or 8 meV in the second, and that gain is counted. One that runs out of steps may have up to 50 meV left. The size correction (after Kumagai and Oba) uses a static permittivity of 8.0 to 10.1 by axis.", "Only the nearest neighbours are listed, so longer bonds may be left out.", "The remaining notes are on the crystal's structure and ground state.", "The gap of an oxide of Zn, Cd, In or tetravalent Sn in r²SCAN is often half the real one."], "caution": "Some of these results are doubtful; see the notes after them.", "structure": {"cell": {"a": 9.463, "b": 5.531, "c": 5.169}, "sites": [["Zn", "8b", 0.1594, 0.1751, 0], ["Al", "4a", 0, 0.3406, 0.4963], ["O", "8b", 0.1551, 0.1761, 0.6045], ["N", "4a", 0, 0.3548, 0.1405]], "relaxed_in": "r²SCAN", "starting_structure": "a calculated one from the Alexandria database"}, "values": {"host_band_gap_eV": 3.31, "stable_charges": [1, 0], "transition_levels": [{"charges": "+1/0", "above_valence_band_eV": 3.26, "below_conduction_band_eV": 0.05, "kind": "shallow donor"}]}, "ground_state": {"method": "r²SCAN", "program": "our DFT code", "energy_above_hull_meV_per_atom": 10, "magnetic_order": "none"}, "notes_on_the_results": {"notes": ["VASP then ran HSE06 on two of the defect's structures and on the perfect cell, with the atoms held. Those are the states that were stable in r²SCAN or might become so, and the hybrid hasn't tested any other charge. The valence-band top is the perfect cell's highest level, moved by r²SCAN's step from its k-point to the true top, and the gap of 3.3 eV is HSE06's by our DFT code.", "As the Fermi level rises through the gap, the defect's charge goes from +1 to 0. (+1/0) is shallow: no deeper state of its electron was found, and a hydrogen-like model with a calculated band mass of 0.28 free-electron masses binds it by roughly 0.049 eV. No negative state was found to be stable in the gap.", "Counting from the valence-band top, the study from r²SCAN's energies, in the same gap, has (+1/0) shallow, about 0.049 eV from the conduction-band bottom by a hydrogen-like model.", "At a charge of +1, it has 2 Al at 2.22 Å and 2 Zn at 2.23 Å, where N had 2 Al at 1.84 Å and 2 Zn at 1.95 Å.", "In HSE06 some of the charge is in a band at a charge of 0, so that state is left out.", "At a charge of −1 the extra electrons spread widely from each of the search's usual starting structures that settled in PBEsol, whose conduction band lies too low. So four distorted starting structures were relaxed again at a k-point where that band lies 1.16 eV higher. None gave a settled structure with those electrons localised in the gap. A DX centre isn't ruled out.", "These further numbers aren't settled. A state at a charge of 0 isn't counted, since some of the charge is in a band. If it is counted, then by HSE06's own states, at +1 and 0, (+1/0) lies 0.44 eV inside the conduction band. The energy of so spread an electron depends on the cell. At its one k-point, the perfect crystal's lowest empty level lies 0.81 eV above the conduction-band bottom, and the electron gains up to 0.16 eV by exchange with itself.", "A shallow level's depth isn't the hybrid's own, since the model takes its mass and permittivity from the study in r²SCAN. HSE06 often makes so wide a gap too narrow, by a few tenths of an eV or, in the widest, by over 2 eV, so levels may lie further from one edge or both than is given, and one just inside the true gap may be missed."]}, "run_times": {"this_property": ["Our DFT code, r²SCAN single point (12 atoms, 72 k-points): 8 s on 4 vCPUs (AMD EPYC).", "Our DFT code, HSE06 single point with band energies (12 atoms, 105 k-points, bands at 4 k-points): 80 s on 16 vCPUs (AMD EPYC).", "Our DFT code, r²SCAN single point with band energies (12 atoms, 126 k-points, bands at 4 k-points): 25 s on 4 vCPUs (Intel Xeon Platinum 8259CL).", "Our DFT code, r²SCAN DFPT Γ-point phonons, permittivity and Born charges with their ground state (12 atoms, 120 k-points, further k-points of its own for the field's response): 38 s on 16 vCPUs (AMD EPYC).", "pydefect, finite-size charge corrections, 10 runs: 2 s each on 4 vCPUs, summing to 20 s.", "Its runs, timed or not, include those on the perfect crystal, and the semilocal search for the defect's structures."]}}